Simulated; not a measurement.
{"formula": "YTiS3", "space_group": "Pnma", "property": "magnetic moments under pressure", "method": {"name": "r²SCAN, from cells of slightly less and more volume with the shape and atoms relaxed, at 0 K", "program": "dft", "known_error": "In our tests of r²SCAN on three strongly magnetic metals, the net moment's fall with pressure was within 12% of the measured one in two of them, but three times too small in YFe₂, and in 29 crystals whose d ln m/d ln V was 1 or more, another meta-GGA found no magnetic order in half, and typically differed by a factor of two in the rest."}, "notes": ["The remaining notes are on the crystal's structure and ground state.", "Without a U, r²SCAN can turn an insulating sulfide or selenide with moments into a metal, as r²SCAN did GaV₄S₈ in our tests, though most such metals had no gap in HSE06 either.", "r²SCAN can give a metal moments that are too large, or that the real one lacks, and can choose the wrong order."], "structure": {"cell": {"a": 6.927, "b": 9.194, "c": 6.226}, "sites": [["Y", "4c", 0.1026, 0.25, 0.4532], ["Ti", "4a", 0, 0, 0], ["S", "4c", 0.4614, 0.25, 0.6369], ["S", "8d", 0.1863, 0.5625, 0.6747]], "relaxed_in": "r²SCAN", "starting_structure": "a calculated one from the Alexandria database"}, "values": {"log_moment_slope_with_log_volume": 0.28, "hydrostatic_bulk_modulus_GPa": 84.8}, "ground_state": {"method": "r²SCAN", "program": "dft", "energy_above_hull_meV_per_atom": 43, "magnetic_order": "ferromagnetic"}, "notes_on_the_results": {"notes": ["With 2% less and more volume (steps of 0.02 in ln V), and the shape and atoms relaxed, in the same magnetic order, the pressure changes by +1.76 and −1.63 GPa, which is a bulk modulus of 84.8 GPa. Each 1% of volume changes a by 0.19%, b by 0.37% and c by 0.44%.", "The integral of the spin density's size, which is 0.23 μB per atom, changes by −0.55% when squeezed and by +0.56% when stretched, so d ln m/d ln V is 0.28. The net moment doesn't change."]}, "run_times": {"this_property": ["r²SCAN relaxation in a fixed cell, 6 runs (20 atoms, 240 k-points, spin-polarised): from 73 s (2 steps) to 2.0 min (3 steps) on 16 vCPUs (Intel Xeon), summing to 9.3 min."]}}